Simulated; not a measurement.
{"formula": "Pb2VO(PO4)2", "space_group": "P2_1/c", "property": "orbital make-up of the electronic states", "method": {"name": "r²SCAN+U (U = 1 eV on V), with Löwdin's projections of the states", "program": "our DFT code", "known_error": "In our tests on eleven compounds of Cr to Ni, VASP's U, which acts on other orbitals than our DFT code's, gave the d states 1 to 9 points more of the valence edge, in one made the lowest empty state another band's, and moved the d states' centre up by up to 0.4 eV and the anion's p down by up to 0.6 in the five where those were compared, while another choice of orbitals often changes a share by 10 to 60% of itself."}, "notes": ["Our DFT code projects the states on free atoms' orbitals, made orthogonal by Löwdin's method, and our own script averages over energy, so counts and shares are approximate.", "A shell's centre is the mean energy of the middle 80% of its filled states, over all its element's atoms, and its marks are the means around their 10% and 90% points. Its count includes its share of the bonds, so a formally empty shell has one too.", "What a shell has below the lowest energy that is counted, as in the 2s bands of N, O and F, is left out, so its count can be short.", "Energies are from the valence-band top, and states are counted down to −12 eV, or −17 for Pb 6s. A shell may have gaps between its marks, so its centre is a mean and needn't be a level. Weight in a distant band can pull a mark far out, and the centre too.", "The U lowers the filled states of the shell that it acts on and raises the empty ones, so these figures depend on its size.", "The shares of the highest filled and the lowest empty state are means over any states that are degenerate with them. Those within 0.3 eV can differ, since a flatter band nearby can outweigh that state.", "The rest of the states lies in shells that aren't named, such as most elements' outer s, or in no orbital, as between the atoms. Most metals' empty p shells aren't projected on, so their neighbours' counts and shares take in part of that weight.", "These states are calculated without spin–orbit coupling, which would split Pb 6p.", "The remaining notes are on the crystal's structure and ground state.", "r²SCAN+U can choose the wrong magnetic order, or give one to a crystal that really has none.", "A U can give moments to a compound with one d electron that really has none, as it does the metal SrVO₃, and VO₂, whose ions really pair."], "caution": "The crystal's structure or ground state is in some doubt; see the notes after the results.", "structure": {"cell": {"a": 9.872, "b": 9.061, "c": 8.774, "beta": 100.51}, "sites": [["Pb", "4e", 0.1396, 0.1926, 0.0205], ["Pb", "4e", 0.2158, 0.643, 0.8941], ["V", "4e", 0.437, 0.0009, 0.7425], ["P", "4e", 0.0756, 0.5468, 0.232], ["P", "4e", 0.4671, 0.2498, 0.4958], ["O", "4e", 0.0565, 0.0991, 0.3777], ["O", "4e", 0.0601, 0.1213, 0.7509], ["O", "4e", 0.0903, 0.6177, 0.3958], ["O", "4e", 0.2048, 0.5847, 0.164], ["O", "4e", 0.3703, 0.1518, 0.5731], ["O", "4e", 0.3712, 0.1493, 0.8839], ["O", "4e", 0.4008, 0.5347, 0.7239], ["O", "4e", 0.4289, 0.6617, 0.3885], ["O", "4e", 0.4384, 0.6505, 0.0807]], "relaxed_in": "r²SCAN+U (U = 1 eV on V)", "starting_structure": "a measured one from the Crystallography Open Database"}, "values": {"filled_shells": {"Pb 6s": {"electrons_per_atom": 1.9, "centre_eV": -6.11, "lower_mark_eV": -8.8, "upper_mark_eV": -1.7}, "Pb 6p": {"electrons_per_atom": 0.8, "centre_eV": -4.44, "lower_mark_eV": -7.3, "upper_mark_eV": -2.1}, "V 3d": {"electrons_per_atom": 3.0, "centre_eV": -3.3, "lower_mark_eV": -6.6, "upper_mark_eV": -0.1}, "P 3p": {"electrons_per_atom": 1.0, "centre_eV": -6.31, "lower_mark_eV": -7.6, "upper_mark_eV": -4.2}, "O 2p": {"electrons_per_atom": 5.0, "centre_eV": -4.02, "lower_mark_eV": -7.5, "upper_mark_eV": -1.8}}, "shares_within_0.3_eV_of_the_valence_band_top_percent": {"V 3d": 72, "O 2p": 24, "P 3p": 1, "Pb 6p": 1, "the rest": 2}, "shares_within_0.3_eV_of_the_conduction_band_bottom_percent": {"V 3d": 69, "O 2p": 23, "Pb 6p": 3, "the rest": 4}, "shares_of_the_highest_filled_state_percent": {"V 3d": 69, "O 2p": 28, "P 3p": 1, "Pb 6p": 1, "the rest": 1}, "shares_of_the_lowest_empty_state_percent": {"V 3d": 70, "O 2p": 22, "Pb 6p": 3, "P 3p": 1, "the rest": 5}}, "ground_state": {"method": "r²SCAN+U", "program": "our DFT code", "energy_above_hull_meV_per_atom": 0, "magnetic_order": "antiferromagnetic", "kind_of_order_is_decided_in_this_method": false}, "notes_on_the_results": {"notes": ["The remaining notes are on the crystal's structure and ground state.", "The magnetic order is undecided, since the lowest states are too close to rank with confidence.", "The gap depends on the order: in r²SCAN+U and on the same k-points, another state, with a net moment of 1.0 μB per formula unit, has a gap that is 0.23 eV narrower.", "The electrons with a U may settle in several states, and this is the lowest that a search found in this cell."]}, "run_times": {"this_property": ["Our DFT code, r²SCAN+U single point with density of states (56 atoms, 3×3×3 k-mesh, 252-point k-mesh for the density of states, spin-polarised): 14 min on 16 vCPUs (AMD EPYC)."]}}